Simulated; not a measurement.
{"material": "amorphous Sb₃₃As₁₇Se₅₀", "nominal_atomic_percent": {"As": 17.0, "Sb": 33.0, "Se": 50.0}, "how_its_cells_were_made": "A learned potential (a NEP) cooled 6 melts of about 100 atoms (starting temperature 1200 K) at 0.7 K/ps, under 0.3 GPa, and another, PET-MAD, annealed them. VASP, in r²SCAN+rVV10 without spin, then relaxed each glass's atoms and volume at 0 K. The melts were cooled under a load, which was chosen to bring six trial glasses near their measured densities. So fast a quench leaves more disorder than a real glass has, and the composition may really crystallise or unmix.", "cell": "Number 6 of 6. One cell's values scatter about the glass's.", "atoms_in_the_cell": {"As": 17, "Sb": 33, "Se": 50}, "structure": {"method": "A learned potential's quench, last relaxed in r²SCAN+rVV10 by our DFT code.", "cubic_cell_side_angstrom": 14.355, "positions_angstrom": {"As": [[4.37, 7.23, 5.16], [13.35, 9.23, 1.91], [3.91, 10.74, 3.4], [5.45, 6.13, 1.67], [12.44, 2.53, 10.13], [10.15, 11.45, 13.04], [6.3, 13.89, 7.46], [11.35, 12.16, 6.68], [8.42, 3.58, 7.86], [4.79, 13.62, 9.41], [12.44, 0.04, 10.77], [6.43, 11.86, 10.16], [7.37, 11.69, 7.88], [8.55, 12.96, 9.61], [12.35, 10.66, 4.93], [13.92, 0.45, 12.75], [5.12, 6.44, 13.58]], "Sb": [[12.16, 8.29, 6.21], [3.48, 9.47, 11.75], [12.39, 5.69, 10.08], [7.53, 7.81, 1.28], [8.14, 2.27, 5.51], [5.76, 10.24, 1.26], [4.32, 13.06, 5.91], [0.27, 8.95, 8.94], [5.53, 8.54, 8.47], [14.12, 3.05, 12.13], [1.06, 12.76, 7.71], [13.08, 4.09, 2.39], [1.09, 2.41, 8.13], [10.06, 10.88, 10.4], [0.72, 6.27, 14.27], [11.61, 0.66, 14.15], [4.11, 12.93, 12.86], [12.97, 9.05, 13.51], [5.61, 2.36, 12.85], [6.84, 0.01, 1.42], [11.01, 0.38, 3.66], [4.83, 4.19, 7.98], [9.12, 6.3, 4.48], [0.65, 5.91, 5.55], [2.43, 0.92, 0.98], [7.21, 4.07, 1.64], [11.91, 2.85, 7.03], [10.18, 10.88, 3.34], [10.05, 2.98, 11.41], [4.2, 2.27, 4.03], [14.29, 12.29, 3.97], [9.24, 7.43, 8.71], [3.22, 5.38, 10.26]], "Se": [[3.31, 7.71, 7.27], [8.12, 9.1, 10.43], [4.51, 2.61, 1.13], [5.79, 0.27, 4.2], [6.6, 2.83, 9.27], [3.53, 4.75, 12.86], [3.08, 8.52, 3.58], [11.72, 12.64, 2.13], [7.67, 8.42, 3.78], [1.97, 2.49, 10.55], [7.06, 6.72, 7.37], [1.39, 11.0, 5.85], [2.98, 5.34, 4.54], [0.77, 10.88, 1.94], [3.58, 8.33, 14.14], [3.92, 13.14, 1.08], [3.5, 11.77, 8.49], [7.74, 11.93, 1.82], [12.47, 11.86, 12.75], [9.4, 5.58, 1.94], [7.34, 4.2, 13.13], [11.44, 5.39, 7.6], [9.77, 9.13, 6.7], [7.14, 0.28, 13.12], [12.58, 6.36, 13.69], [10.26, 0.08, 11.8], [0.97, 3.96, 1.12], [0.24, 7.23, 2.32], [9.1, 1.3, 2.08], [12.87, 14.0, 6.42], [5.92, 11.05, 13.1], [1.29, 8.07, 11.19], [14.19, 3.62, 4.75], [12.26, 8.33, 9.92], [3.49, 2.05, 7.06], [5.3, 7.04, 10.58], [9.85, 1.64, 8.19], [13.05, 1.45, 2.16], [6.59, 4.1, 4.41], [11.56, 7.16, 3.97], [1.99, 11.46, 12.59], [5.55, 10.89, 5.13], [13.95, 11.42, 9.36], [10.42, 9.15, 13.88], [10.09, 5.71, 11.21], [11.27, 3.24, 13.7], [10.49, 3.32, 4.8], [9.39, 12.61, 5.2], [0.92, 5.02, 8.01], [1.99, 0.79, 3.48]]}}, "density": {"method": "The volume that VASP's r²SCAN+rVV10 gave after the learned potential's quench.", "known_error": "It was about 4% under the measured density in 32 chalcogenide glasses and films.", "g_per_cm3": 5.19}, "thermal_conductivity": {"method": "Calculated by the harmonic theory of Allen and Feldman, in r²SCAN+rVV10 without spin, by our plane-wave PAW DFT code. That relaxed the cell's atoms again at its volume, to 0.003 eV/Å, and found its force constants by perturbation theory, at 300 eV and Γ. They were interpolated to 4×4×4 wavevectors, with the long-ranged forces of the Born charges. A mode's diffusivity sums its couplings to the others by the heat flux, and we gave that sum's delta function a Gaussian's standard deviation of 0.34 meV, which is four spacings of the lower half of the modes. The modes have Bose–Einstein statistics, and the structure is frozen at every temperature. Anharmonicity, the long free paths of sound waves, any electrons' heat and a film's interfaces are left out.", "known_error": "It usually reads low, and it failed its check on changes. For about 35 chalcogenide glasses and films at room temperature, it gave a median of about 0.75 of the measured value, and 0.6 to 1.15 for eight in ten. Most bulk selenides read about 0.7, as did Ge₂Sb₂Te₅, the best-measured film, while one laboratory's films and two Te-rich glasses mostly read high. It followed the changes among bulk Ge–Ga–Se glasses, but among like tellurides it did worse than assuming none. Other temperatures are unchecked, and many such glasses soften or crystallise below 600 K.", "at_300_k_w_per_m_k": 0.174, "along_x_y_and_z_at_300_k_w_per_m_k": [0.167, 0.188, 0.167], "by_temperature_w_per_m_k": {"100 K": 0.157, "150 K": 0.167, "200 K": 0.171, "250 K": 0.173, "300 K": 0.174, "400 K": 0.175, "500 K": 0.176, "600 K": 0.176}}, "dielectric_response": {"method": "Perturbation theory in r²SCAN+rVV10 by our DFT code, on one shifted k-point, with the ions' part from the harmonic modes at Γ. One soft mode can dominate that part in a cell.", "known_error": "These weren't checked against measurements, and defect levels in a quenched cell's gap can inflate them. In 99 chalcogenide cells the electronic constant was a median 6% above that of a method in VASP, and the static one 9%. In this cell, the program warned that the k-points may be too few for this response.", "electronic_dielectric_constant": 12.4, "static_dielectric_constant": 30.6, "mean_born_charges_e": {"As": 0.39, "Sb": 3.06, "Se": -2.15}}, "run_times": ["r²SCAN+rVV10 relaxation, perturbation theory with a field and Allen–Feldman sums in our DFT code (100 atoms): 1,073 s on 16 vCPUs (AMD EPYC)."]}